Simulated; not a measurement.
{"formula": "Ag8TiS6", "space_group": "Pmn2_1", "property": "refractive index and optical absorption", "method": {"name": "r²SCAN by independent particles, moved to HSE06's gap, without excitons, local fields, phonons or spin–orbit coupling", "program": "dft", "known_error": "In our tests on 54 crystals with direct gaps over 1.2 eV, it missed the refractive index measured below the gap by 3% on average, while Abbe numbers were about a quarter too high, and absorption near the edge was often only half the measured."}, "notes": ["The onsets share the error of HSE06's gap. In our tests on nine compounds of Cu with an early transition metal, HSE06 was usually too wide, by 0.3 eV on average, and in two such oxides of Ag it was within 0.25.", "The remaining notes are on the crystal's structure and ground state.", "r²SCAN puts Cu's and Ag's filled d levels too high, so such a compound's gap is typically 0.6 to 1.1 eV too narrow, and can close."], "values": {"refractive_index_at_long_wavelengths": 2.87, "electronic_permittivity": 8.25, "refractive_index_at_589_nm": 3.48, "refractive_index_at_589_nm_by_polarisation": {"along a": 3.46, "along b": 3.37, "along c": 3.6}, "birefringence_at_long_wavelengths": 0.043, "birefringence_at_589_nm": 0.234, "abbe_number": null, "onset_of_direct_absorption_at_1_per_μm_eV": 1.77, "onset_above_band_gap_eV": 0.07, "onset_of_direct_absorption_at_10_per_μm_eV": 2.3, "direct_absorption_at_589_nm_per_μm": 4.1, "efficiency_of_an_ideal_solar_cell_0.5_μm_thick_by_direct_absorption_percent": 26.2}, "structure": {"cell": {"a": 7.684, "b": 7.487, "c": 10.59}, "sites": [["Ag", "2a", 0, 0.1223, 0], ["Ag", "2a", 0, 0.1959, 0.4395], ["Ag", "4b", 0.1992, 0.0252, 0.2349], ["Ag", "4b", 0.2051, 0.609, 0.8327], ["Ag", "4b", 0.2215, 0.6528, 0.1163], ["Ti", "2a", 0, 0.7597, 0.4851], ["S", "2a", 0, 0.3025, 0.216], ["S", "2a", 0, 0.5227, 0.6218], ["S", "2a", 0, 0.7816, 0.9773], ["S", "2a", 0, 0.9973, 0.6211], ["S", "4b", 0.2461, 0.7438, 0.366]], "relaxed_in": "r²SCAN", "starting_structure": "a calculated one from the Alexandria database"}, "ground_state": {"method": "r²SCAN", "program": "dft", "energy_above_hull_meV_per_atom": 0, "magnetic_order": "none"}, "notes_on_the_results": {"notes": ["Every transition is moved up by 0.56 eV, which makes the least direct gap 1.71 eV, as in HSE06. That is also its band gap, to within 0.02 eV.", "The transition across r²SCAN's least direct gap, at Γ, is weak: its Kane energy 2|p|²/m is 0.62 eV, as a mean over polarisations (0.00 along a, 1.9 along b and 0.00 along c). That is summed over the 2 transitions within about 0.03 eV of the lowest. The first transition at that point whose mean Kane energy is 1 eV or more lies 0.57 eV higher.", "Some polarisation reaches 1 per μm at 1.72 eV, and at 2.05 eV all of them do, a spread of 0.32 eV. By axis, it is first reached at 2.05 eV along a, 1.72 eV along b and 1.85 eV along c.", "Up to 9 eV, the mean ε₂, smoothed by 0.1 eV, has peaks of 7.1 at 2.5 eV, 9.3 at 3.6 eV and 7.8 at 4.5 eV.", "Light of 589 nm lies above the direct gap, so the index there is the real part of a complex one, which we haven't tested and which can change fast with the wavelength. The mean index doesn't rise from 656 nm to 486, where it is 3.35 and 3.20, so it has no Abbe number.", "Sunlight (AM1.5G) offers 22.4 mA/cm² above the band gap of 1.70 eV, of which a film 500 nm thick on a mirror, with no reflection at its front, absorbs 20.3. With only the radiative loss of a perfect absorber with that gap, a film's efficiency would be 26.2%."]}, "run_times": {"this_property": ["HSE06 single point with band energies (30 atoms, 36 k-points, bands at 8 k-points): 2.8 min on 32 vCPUs (Intel Xeon).", "r²SCAN single point with independent-particle optics (30 atoms, 36 k-points, 18-point k-mesh for the optics, 327 bands, k·p interpolation between the k-points): 8.4 min on 4 vCPUs (Intel Xeon).", "r²SCAN single point with independent-particle optics (30 atoms, 36 k-points, 1 k-point for the optics, 52 empty bands): 4.2 min on 4 vCPUs (Intel Xeon).", "Together these used 2.3 vCPU-hours."]}}